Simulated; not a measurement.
{"film": "amorphous Ga₂O₃", "defect": "one added H", "method": "Plane-wave PAW DFT in VASP 6.6.1, with the potentials In_d, Ga_d_GW, Zn, O and H, at 450 eV, in a periodic amorphous cell of about 72 metal atoms, made self-consistent at the one k-point (¼, ¼, ¼). Each run begins with a rough one in PBEsol, which in a charged cell gives a BRMIX warning, as it starts from neutral atoms. Every run is a single point at a structure that r²SCAN relaxed in our DFT code, in a cell that a learned potential had quenched. A defect's structure is a minimum from a search about one site. It needn't be the lowest there, nor its charge the stable one. The cell has one defect for about 100 O, and a uniform background cancels any charge. Its O are matched to the perfect film's by the least movement, which also names any vacant site, and a distance from the defect is from the nearest of that site and its H. The O K edge is the absorption of X-rays by one O's 1s electron, in the dipole approximation, as the mean of three polarisations. The cell is made self-consistent, without spin, with a whole 1s electron or half of one taken from that O and from the cell, in the meta-GGA r²SCAN or LAK. With that density held, the empty levels are found at four special k-points. A line's energy is its level, plus the cost in total energy of the whole hole in the same functional, plus one constant for each method, which puts crystalline ZnO's highest peak at 537.6 eV, the median of seven published spectra, which span 1.1 eV. Lines are Gaussians, 1 eV wide at half height, and there are no vibrations or excitations of a second electron. Everything is for 528 to 548 eV. The edge is where the cross-section first reaches 0.25 Mb, the mean energy is weighted by it, and a peak is a maximum that stands out by 3% of the highest. An initial-state shift is the depth of r²SCAN's 1s level with no hole, less the mean in the perfect cell. For that, the levels of the half of the atoms that lie furthest from the defect are aligned with the perfect cell's. The O is the hydroxyl's, or at a vacancy the one within 4 Å whose level the vacancy changes most, up or down. It's compared with the O at the same site of the perfect film. A film's spectrum would be the mean over all its O. The initial-state shifts aren't corrected for the charged defect's periodic images or background. In, Ga and Zn count as bonded to O within 2.65, 2.35 and 2.5 Å, and to H within 2.45, 2.2 and 2.25, and H to O within 1.3.", "film's_making": "The film is modelled by 8 cubic, periodic and stoichiometric cells of 180 atoms, with no surface and no hydrogen of their own. A learned potential cooled each from a melt, at 10 K/ps from 1,900 to 700 K, at no pressure. r²SCAN relaxed the cells to zero pressure, though a cube keeps a shear stress of about 1 GPa, and aged them: it put a vacancy (neutral, and +2) or a proton at each O, or a hydride beside each metal atom, relaxed, undid that and relaxed again, and kept any form that was over 0.04 eV lower with no O–O or metal–metal bond. A wider search can still find lower ones. A sputtered or ALD film isn't made so, and its structure may differ.", "known_errors": "At three sites in r²SCAN with a whole hole, a 3×3×3 mesh in place of the four k-points changed the cross-section by 1% on average, and moved the edge and peaks by at most 0.1 eV, though a faint peak can come or go. No larger cell was tried, and no second code has repeated a spectrum.", "lab_check": "Six measured peaks of crystalline β-Ga₂O₃, In₂O₃ and Mg(OH)₂ were compared with our nearest ones. On the scale that we had fixed beforehand, from the highest peaks of ZnO and MgO, r²SCAN's with a whole hole were 1.0 eV off on average, or 30% of the peaks' spacing, which misses our bar of 15%. That matched different peaks of MgO, so after seeing the spectra we set the scale here on ZnO alone. On it the miss is 0.5 eV (15%) with a whole hole in either functional, which is no fresh test. Half a hole does as well on the oxides, but gives no separate first peak in the hydroxide. The heights weren't checked, and we found no measured spectrum of a film like these or of a defect.", "series": "O K edges: added H atoms in amorphous Ga₂O₃", "cell": {"name": "cell 4, site 93", "atoms_with_no_defect": "Ga72 O108", "side_Å": 12.82, "film's_density_g/cm³": 5.26}, "charge": "+1", "hydrogen_is": "a hydroxyl", "atoms_within_4_Å_of_the_defect_or_described_below,_by_their_numbers_in_this_cell,_xyz_in_Å": "H 180: 0.00 0.00 0.00; O 132: -0.17 -0.78 0.61; O 85: 0.21 1.30 -0.85; Ga 45: -0.45 0.09 2.39; Ga 38: 1.59 -1.66 0.96; O 177: 2.49 0.04 0.46; Ga 11: -2.17 -1.26 -0.46; O 81: -1.40 -0.69 -2.02; O 158: -1.31 1.57 1.56; Ga 57: -0.15 2.59 0.53; Ga 53: 2.19 0.77 -1.28; Ga 28: -0.88 1.03 -2.32; O 107: 1.62 -0.56 -2.50; O 101: -2.90 -0.47 1.02; O 93: 1.31 -0.80 2.79; O 172: 1.67 2.99 0.42; Ga 29: 1.59 -2.40 -2.04; O 135: 0.42 -3.35 1.10; O 143: -0.17 -3.02 -1.85; O 100: 2.49 -2.50 -0.49; O 118: -2.26 2.17 -1.99; Ga 36: -3.21 1.35 1.36; O 176: -2.24 -3.01 0.16; O 140: -1.61 -0.94 3.33; O 95: 0.44 1.45 3.54; Ga 15: -0.67 -3.84 -0.28; O 147: 2.28 2.39 -2.19", "O": "atom 132", "is": "a hydroxyl's O", "neighbours_(and_how_many_O_each_metal_has)": "Ga at 2.00 Å (6 O), Ga at 2.00 Å (5 O), Ga at 2.32 Å (5 O); H at 1.006 Å", "from_the_defect_Å": 1.01, "in_the_perfect_film": "Ga at 1.84 Å (4 O), Ga at 1.89 Å (6 O), Ga at 1.90 Å (5 O)", "moved_from_there_Å": 0.17, "initial-state_shift_in_r²SCAN_eV": 0.77, "of_which_the_change_from_the_perfect_film_eV": 0.97, "absorption_in_the_perfect_film": {"cross-section_in_Mb_at_every_0.5_eV_from_528_eV": {"r²SCAN, whole hole": "0.00 0.00 0.00 0.00 0.00 0.00 0.00 0.01 0.03 0.10 0.26 0.54 0.85 0.93 1.02 1.19 1.05 0.79 0.72 0.80 0.82 0.73 0.67 0.71 0.70 0.66 0.61 0.53 0.52 0.56 0.61 0.62 0.52 0.42 0.39 0.36 0.34 0.33 0.34 0.37 0.38", "r²SCAN, half a hole": "0.00 0.00 0.00 0.00 0.00 0.00 0.01 0.02 0.06 0.12 0.23 0.41 0.55 0.65 0.91 1.19 1.15 0.90 0.83 0.90 0.92 0.89 0.91 0.92 0.88 0.82 0.72 0.66 0.67 0.69 0.75 0.79 0.69 0.56 0.49 0.44 0.41 0.40 0.44 0.47 0.47", "LAK, whole hole": "0.00 0.00 0.00 0.00 0.00 0.00 0.00 0.01 0.03 0.11 0.27 0.53 0.80 0.88 1.01 1.18 1.03 0.78 0.69 0.76 0.78 0.70 0.65 0.69 0.68 0.64 0.59 0.51 0.50 0.53 0.56 0.59 0.53 0.43 0.39 0.35 0.33 0.32 0.33 0.36 0.37"}, "peaks_in_eV_(and_Mb)": {"r²SCAN, whole hole": "535.5 (1.19), 537.8 (0.83), 539.7 (0.72), 543.3 (0.63)", "r²SCAN, half a hole": "535.7 (1.22), 539.4 (0.92), 543.4 (0.79)", "LAK, whole hole": "535.5 (1.18), 537.8 (0.79), 539.6 (0.70), 543.5 (0.59)"}, "edge_eV": {"r²SCAN, whole hole": 532.97, "r²SCAN, half a hole": 533.08, "LAK, whole hole": 532.96}, "mean_energy_eV": {"r²SCAN, whole hole": 539.23, "r²SCAN, half a hole": 539.74, "LAK, whole hole": 539.23}}, "absorption_with_the_defect": {"cross-section_in_Mb_at_every_0.5_eV_from_528_eV": {"r²SCAN, whole hole": "0.00 0.00 0.00 0.00 0.00 0.00 0.00 0.00 0.00 0.01 0.04 0.12 0.29 0.58 0.83 0.82 0.80 0.85 0.85 0.86 0.99 1.17 1.27 1.15 1.05 1.05 0.97 0.86 0.79 0.69 0.67 0.67 0.62 0.50 0.35 0.29 0.28 0.26 0.25 0.26 0.29", "r²SCAN, half a hole": "0.00 0.00 0.00 0.00 0.00 0.00 0.00 0.00 0.01 0.02 0.06 0.14 0.27 0.48 0.63 0.67 0.81 0.97 0.90 0.70 0.63 0.75 0.87 0.91 1.01 1.22 1.26 1.27 1.31 1.21 1.16 1.08 0.97 0.74 0.51 0.42 0.39 0.34 0.32 0.34 0.37", "LAK, whole hole": "0.00 0.00 0.00 0.00 0.00 0.00 0.00 0.00 0.00 0.01 0.04 0.10 0.25 0.50 0.77 0.81 0.79 0.86 0.85 0.87 1.00 1.17 1.27 1.16 1.01 0.99 0.94 0.83 0.77 0.67 0.62 0.64 0.61 0.54 0.41 0.31 0.28 0.27 0.25 0.26 0.28"}, "peaks_in_eV_(and_Mb)": {"r²SCAN, whole hole": "535.2 (0.86), 538.9 (1.27)", "r²SCAN, half a hole": "536.6 (0.98), 541.8 (1.31)", "LAK, whole hole": "535.3 (0.82), 539.0 (1.27)"}, "edge_eV": {"r²SCAN, whole hole": 533.9, "r²SCAN, half a hole": 533.93, "LAK, whole hole": 534.0}, "mean_energy_eV": {"r²SCAN, whole hole": 539.82, "r²SCAN, half a hole": 540.57, "LAK, whole hole": 539.88}}, "change_from_the_perfect_film_eV": {"edge": {"r²SCAN, whole hole": 0.93, "r²SCAN, half a hole": 0.85, "LAK, whole hole": 1.04}, "mean energy": {"r²SCAN, whole hole": 0.6, "r²SCAN, half a hole": 0.82, "LAK, whole hole": 0.65}}, "run_times": ["r²SCAN ground state, with core levels and field gradients, in VASP, 2 runs (180 to 181 atoms): 483 to 758 s each on 16 vCPUs (Intel Xeon).", "r²SCAN single point with a core hole, and its absorption at that density, in VASP, 2 runs (180 to 181 atoms): 1,487 to 2,177 s each on 16 vCPUs (AMD EPYC).", "r²SCAN single point with half a core hole, and its absorption at that density, in VASP, 2 runs (180 to 181 atoms): 1,632 to 1,770 s each on 16 vCPUs (Intel Xeon).", "LAK single point with a core hole, and its absorption at that density, in VASP, 2 runs (180 to 181 atoms): 2,665 to 2,849 s each on 16 vCPUs (AMD EPYC).", "LAK ground state, with core levels and field gradients, in VASP, 2 runs (180 to 181 atoms): 801 to 1,084 s each on 16 vCPUs (AMD EPYC)."]}